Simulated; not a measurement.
{"material": "amorphous SiO₂/largely crystalline HfO₂ with an oxide layer of 75% Sc and 25% Be", "family": "dipole layers between amorphous silica and largely crystalline hafnia", "design": {"dopant": "Be", "codopant": "Sc", "share": 75}, "added_cations_1e14_per_cm2": {"Be": 1.81, "Sc": 5.44}, "method": "Learned potentials made this structure. NEP89 quenched the two films, and PET-MAD relaxed them, and then, with every mass set to 25 u, melted the middle of the stack at 5000 K, held it at 3200 K for 4.5 ps, cooled it to 1400 K in 9 ps and then to 100 K, and relaxed it. r²SCAN at 500 eV (PAW, Γ point, dipole correction) then relaxed it for up to 12 steps, towards 0.12 eV/Å. Atoms tagged 0 stayed where the potentials put them, and those tagged 2 moved as one body. The undoped stacks' and crystalline oxides' values were calculated beforehand in the DFT code, with the same PAW files. A threshold shift is the vacuum step of a blank, which is the same stack with a layer of HfO₂, less this stack's.", "check_against_measurements": "This method missed its check: for six elements, differences between mean shifts were 0.32 V off, where 0.25 was allowed and predicting no change gives 0.44. That supports a large change's direction, and not its size. The other quantities are unchecked. No measured shift was compared for Be. Measured with Sc alone, in other stacks: −0.05 V for a whole film of its oxide, with fixed charge taken out (Adachi et al., ECS Transactions 11(4), 157, 2007).", "limits": "There is no silicon channel, gate metal or fixed charge, and the layer was put at the interface by hand. The potentials have no explicit long-range electrostatics. PET-MAD's energies favour large dipoles more than r²SCAN's do, so it probably exaggerates differences between layers. The slab's free faces can set its gap. The melt's height is fixed by an assumed volume for each oxide, which the added thickness mostly repeats.", "note": "This is one small glass. Its step scatters from glass to glass by 0.6 to 1.2 V, depending on the layer, so only the mean of many is a prediction. A state's shares are as the DFT code divides it among the atoms, and another division would give other shares.", "zero_of_the_shifts": "The blank only adds HfO₂ to HfO₂, which should shift nothing, yet its vacuum step lies 0.26 ± 0.05 V from that of the stack with no layer, for an unknown cause. So the zero of these shifts is unsure by about that much, and those from the blank were mostly more negative than the measured ones. This layer's mean shift is negative from the blank and positive from the stack with no layer, so the calculation doesn't show which way it moves a threshold.", "threshold_shift_of_all_cells_V": {"mean": -0.103, "standard_error": 0.061, "cells": 128, "mean_from_the_stack_with_no_layer": 0.162}, "r2SCAN": {"vacuum_step_hafnia_less_silica_eV": -0.493, "slab_gap_eV": 3.996, "highest_filled_state_shares": {"O": 0.95, "Si": 0.0, "Hf": 0.05, "Sc": 0.0, "Be": 0.0}, "lowest_empty_state_shares": {"O": 0.43, "Si": 0.01, "Hf": 0.22, "Sc": 0.33, "Be": 0.01}, "threshold_shift_V": -1.056, "largest_force_left_eV_per_angstrom": 0.091, "dopants": {"Be": {"effective_coordination_number": 3.48, "oxygen_bond_angstrom": 1.61, "share_of_its_oxygens_on_Si": 0.43, "share_of_its_oxygens_on_Hf": 0.29}, "Sc": {"effective_coordination_number": 4.49, "oxygen_bond_angstrom": 2.072, "share_of_its_oxygens_on_Si": 0.27, "share_of_its_oxygens_on_Hf": 0.59}}, "Si_O_Si_bridges": 43, "oxygens_on_one_Si": 10, "O_O_bonds": 0}, "structure_from_the_learned_potentials": {"cell_angstrom": [10.5, 10.5, 29.0], "elements": "O O Si O O O O O O O Si O O O Si Si O O Si Si O O Si Si O O Si O Si Si O Si Si Si Si Si O Si Si O Si O Si O O O O O Si O O O O O O Si O O O O O O O Si O O Si O O O O O Hf O O Hf O O O O O Hf Hf Hf O Hf O O O O Hf O O O Hf O O Hf Hf O O O O O O O Hf O O O Hf Hf Hf O O O O O O O O Hf O O O Hf Hf Hf O Hf O Hf O O Hf O O O O Hf Hf Hf O O O O O O Sc O O Sc Sc O Sc Sc Be O O O Be Sc O", "tags": "0101110100101101000010010111110001110000000001010000111101111101111110002112122122111122222122111122112112122111211221212211211212222112112212211111111111111111111", "positions_angstrom": [[8.918, 8.432, 8.599], [3.638, 0.424, 12.574], [9.775, 1.052, 7.365], [8.013, 10.266, 10.308], [9.801, 8.562, 11.121], [5.639, 0.614, 11.179], [4.837, 8.443, 8.197], [1.446, 8.749, 12.654], [6.283, 1.078, 8.812], [0.777, 1.049, 6.778], [6.505, 8.029, 12.225], [5.702, 6.305, 5.768], [0.761, 0.187, 11.176], [4.906, 6.547, 10.194], [7.134, 6.383, 6.64], [2.198, 1.476, 19.033], [3.78, 4.45, 5.513], [2.109, 9.531, 5.653], [1.842, 8.138, 6.494], [5.511, 2.351, 8.167], [7.332, 8.656, 13.419], [2.535, 3.349, 7.467], [4.111, 5.93, 6.164], [8.017, 3.892, 10.655], [6.579, 3.515, 7.944], [2.743, 0.645, 17.74], [0.518, 1.357, 10.127], [4.074, 4.721, 11.888], [0.14, 9.535, 12.13], [8.538, 8.736, 10.147], [4.159, 5.885, 7.788], [8.142, 3.76, 7.666], [2.794, 3.078, 9.036], [10.375, 3.48, 12.223], [2.478, 4.908, 11.436], [1.648, 7.184, 13.026], [8.94, 2.442, 7.066], [2.239, 0.499, 6.351], [9.228, 8.556, 7.008], [8.087, 7.658, 6.239], [5.133, 6.892, 8.631], [8.111, 5.044, 6.641], [3.501, 2.99, 6.202], [4.367, 2.756, 9.236], [4.866, 2.257, 6.692], [10.388, 2.605, 10.868], [2.849, 6.98, 5.845], [6.584, 4.635, 10.824], [3.508, 9.333, 8.526], [3.264, 0.193, 7.632], [6.653, 6.576, 8.183], [2.259, 8.384, 8.063], [5.06, 8.732, 11.977], [2.071, 6.45, 11.61], [1.404, 4.082, 12.339], [4.354, 10.068, 11.442], [0.204, 7.961, 6.551], [2.394, 4.379, 9.906], [7.525, 2.321, 10.864], [7.308, 7.877, 10.795], [6.076, 6.444, 12.622], [1.406, 2.875, 18.795], [8.663, 4.085, 9.177], [6.956, 0.936, 10.26], [3.55, 9.769, 10.079], [9.054, 4.416, 11.792], [5.391, 5.544, 11.383], [1.94, 1.8, 9.511], [10.016, 2.695, 13.542], [9.102, 10.183, 6.756], [2.8, 1.732, 5.42], [9.939, 0.973, 8.985], [10.386, 8.06, 23.153], [6.618, 2.153, 18.915], [4.186, 1.889, 14.492], [6.886, 2.812, 23.156], [3.646, 2.05, 19.52], [1.639, 4.105, 23.528], [3.386, 1.337, 21.766], [6.373, 3.434, 13.848], [10.384, 9.311, 21.57], [3.386, 2.81, 23.154], [5.112, 1.072, 18.225], [10.324, 9.542, 19.345], [3.411, 5.542, 17.711], [8.222, 6.602, 18.056], [8.636, 1.666, 23.58], [3.386, 6.588, 21.768], [6.887, 6.587, 21.768], [8.634, 9.355, 23.528], [8.636, 5.474, 22.055], [8.821, 8.118, 19.34], [10.387, 6.589, 21.764], [1.635, 1.664, 23.578], [5.264, 3.096, 15.663], [1.459, 6.047, 16.027], [10.042, 0.002, 17.573], [10.373, 4.205, 19.404], [3.386, 8.061, 23.155], [5.136, 1.664, 23.579], [1.078, 8.194, 18.769], [10.198, 5.633, 17.915], [10.386, 1.338, 21.767], [1.403, 0.394, 19.911], [8.357, 7.127, 16.108], [5.137, 6.914, 23.58], [3.702, 6.513, 15.717], [6.885, 9.31, 21.571], [10.385, 4.062, 21.573], [4.946, 10.338, 16.441], [7.046, 9.298, 19.481], [8.398, 1.412, 17.62], [6.887, 8.06, 23.155], [8.467, 4.826, 14.871], [5.191, 4.871, 19.886], [5.132, 4.105, 23.528], [8.633, 4.107, 23.53], [9.491, 1.956, 15.995], [6.886, 1.338, 21.768], [4.432, 3.026, 17.476], [8.638, 6.914, 23.58], [5.136, 0.224, 22.055], [7.32, 0.951, 13.557], [0.262, 6.634, 13.636], [3.386, 4.061, 21.57], [3.513, 4.128, 19.158], [7.005, 3.996, 19.417], [1.635, 0.225, 22.052], [1.724, 5.282, 19.746], [5.136, 5.475, 22.055], [5.135, 9.355, 23.528], [8.635, 0.226, 22.055], [6.886, 4.06, 21.572], [8.579, 0.154, 19.896], [3.077, 9.872, 16.323], [1.634, 9.355, 23.526], [5.277, 10.362, 19.813], [8.607, 5.281, 19.935], [3.386, 9.309, 21.57], [10.386, 2.811, 23.156], [1.633, 6.532, 17.96], [1.635, 5.475, 22.055], [1.635, 6.914, 23.58], [8.999, 2.932, 18.821], [7.061, 5.036, 17.759], [5.035, 5.036, 15.364], [2.945, 8.02, 16.891], [5.502, 7.512, 15.455], [10.195, 0.247, 15.385], [2.012, 0.196, 14.865], [2.95, 7.069, 13.99], [6.784, 5.946, 14.785], [6.776, 8.93, 16.232], [6.61, 7.889, 18.094], [8.262, 2.776, 14.54], [10.035, 6.011, 15.31], [8.106, 10.041, 13.833], [8.347, 9.964, 15.452], [6.992, 10.412, 17.785], [9.754, 10.101, 13.363], [3.087, 0.901, 13.93], [5.717, 1.782, 12.994], [6.951, 2.256, 16.28]]}, "structure_after_r2SCAN": {"cell_angstrom": [10.5, 10.5, 29.0], "elements": "O O Si O O O O O O O Si O O O Si Si O O Si Si O O Si Si O O Si O Si Si O Si Si Si Si Si O Si Si O Si O Si O O O O O Si O O O O O O Si O O O O O O O Si O O Si O O O O O Hf O O Hf O O O O O Hf Hf Hf O Hf O O O O Hf O O O Hf O O Hf Hf O O O O O O O Hf O O O Hf Hf Hf O O O O O O O O Hf O O O Hf Hf Hf O Hf O Hf O O Hf O O O O Hf Hf Hf O O O O O O Sc O O Sc Sc O Sc Sc Be O O O Be Sc O", "tags": "0101110100101101000010010111110001110000000001010000111101111101111110002112122122111122222122111122112112122111211221212211211212222112112212211111111111111111111", "positions_angstrom": [[8.918, 8.432, 8.599], [3.652, 0.37, 12.624], [9.775, 1.052, 7.365], [7.958, 10.235, 10.316], [9.834, 8.596, 11.094], [5.603, 0.66, 11.172], [4.837, 8.443, 8.197], [1.469, 8.757, 12.633], [6.283, 1.078, 8.812], [0.777, 1.049, 6.778], [6.554, 7.972, 12.208], [5.702, 6.305, 5.768], [0.74, 0.252, 11.224], [4.902, 6.547, 10.19], [7.134, 6.383, 6.64], [2.261, 1.67, 19.027], [3.78, 4.45, 5.513], [2.109, 9.531, 5.653], [1.842, 8.138, 6.494], [5.511, 2.351, 8.167], [7.415, 8.494, 13.439], [2.535, 3.349, 7.467], [4.111, 5.93, 6.164], [7.996, 3.889, 10.648], [6.579, 3.515, 7.944], [2.769, 0.833, 17.73], [0.521, 1.381, 10.124], [4.036, 4.726, 11.874], [0.154, 9.548, 12.139], [8.549, 8.73, 10.148], [4.159, 5.885, 7.788], [8.142, 3.76, 7.666], [2.794, 3.078, 9.036], [10.36, 3.49, 12.191], [2.449, 4.918, 11.421], [1.663, 7.187, 12.996], [8.94, 2.442, 7.066], [2.239, 0.499, 6.351], [9.228, 8.556, 7.008], [8.087, 7.658, 6.239], [5.133, 6.892, 8.631], [8.111, 5.044, 6.641], [3.501, 2.99, 6.202], [4.367, 2.756, 9.236], [4.866, 2.257, 6.692], [10.42, 2.678, 10.801], [2.849, 6.98, 5.845], [6.547, 4.601, 10.798], [3.508, 9.333, 8.526], [3.264, 0.193, 7.632], [6.653, 6.576, 8.183], [2.259, 8.384, 8.063], [5.158, 8.77, 11.968], [2.03, 6.459, 11.559], [1.383, 4.102, 12.348], [4.364, 10.06, 11.446], [0.204, 7.961, 6.551], [2.368, 4.373, 9.896], [7.582, 2.302, 10.838], [7.361, 7.817, 10.785], [6.057, 6.425, 12.59], [1.455, 3.063, 18.81], [8.663, 4.085, 9.177], [6.943, 0.943, 10.27], [3.551, 9.751, 10.089], [9.029, 4.421, 11.782], [5.369, 5.522, 11.376], [1.954, 1.784, 9.501], [9.976, 2.651, 13.469], [9.102, 10.183, 6.756], [2.8, 1.732, 5.42], [9.939, 0.973, 8.985], [10.451, 8.263, 23.141], [6.666, 2.373, 18.908], [4.103, 1.894, 14.557], [6.95, 3.016, 23.143], [3.71, 2.246, 19.503], [1.703, 4.309, 23.515], [3.45, 1.54, 21.754], [6.305, 3.278, 13.747], [10.449, 9.515, 21.557], [3.451, 3.014, 23.141], [5.177, 1.282, 18.201], [10.378, 9.737, 19.335], [3.491, 5.73, 17.661], [8.318, 6.791, 18.064], [8.701, 1.87, 23.568], [3.45, 6.791, 21.756], [6.952, 6.79, 21.755], [8.699, 9.559, 23.515], [8.701, 5.678, 22.043], [8.885, 8.324, 19.351], [10.452, 6.793, 21.752], [1.7, 1.868, 23.566], [5.245, 3.223, 15.58], [1.511, 6.126, 16.006], [10.056, 0.214, 17.574], [10.441, 4.406, 19.401], [3.451, 8.264, 23.143], [5.2, 1.868, 23.567], [1.078, 8.427, 18.584], [10.258, 5.798, 17.886], [10.45, 1.542, 21.755], [1.469, 0.583, 19.904], [8.452, 7.163, 16.082], [5.201, 7.118, 23.567], [3.776, 6.612, 15.675], [6.95, 9.514, 21.559], [10.45, 4.265, 21.561], [4.974, 10.448, 16.477], [7.103, 9.5, 19.483], [8.426, 1.617, 17.644], [6.952, 8.263, 23.142], [8.436, 4.864, 14.806], [5.246, 5.067, 19.865], [5.196, 4.309, 23.516], [8.697, 4.31, 23.517], [9.423, 2.048, 15.938], [6.951, 1.541, 21.756], [4.449, 3.209, 17.429], [8.703, 7.118, 23.568], [5.2, 0.428, 22.042], [7.316, 0.8, 13.595], [0.286, 6.635, 13.629], [3.45, 4.264, 21.558], [3.579, 4.323, 19.115], [7.063, 4.213, 19.413], [1.699, 0.429, 22.04], [1.788, 5.493, 19.705], [5.2, 5.679, 22.043], [5.2, 9.558, 23.516], [8.699, 0.429, 22.042], [6.95, 4.263, 21.56], [8.633, 0.362, 19.88], [3.09, 10.028, 16.346], [1.699, 9.559, 23.514], [5.342, 10.576, 19.799], [8.674, 5.499, 19.923], [3.451, 9.513, 21.558], [10.451, 3.014, 23.143], [1.692, 6.71, 17.899], [1.7, 5.679, 22.043], [1.699, 7.118, 23.568], [9.057, 3.157, 18.795], [7.12, 5.258, 17.763], [5.165, 5.178, 15.285], [2.969, 8.154, 16.794], [5.517, 7.686, 15.488], [10.172, 0.323, 15.398], [1.963, 0.242, 14.878], [2.988, 7.036, 13.918], [6.924, 6.217, 14.864], [6.718, 9.144, 16.29], [6.697, 8.078, 18.091], [8.21, 2.812, 14.462], [10.08, 5.991, 15.311], [8.153, 9.932, 13.867], [8.389, 9.927, 15.481], [7.039, 10.616, 17.791], [9.761, 10.056, 13.381], [3.031, 0.928, 13.94], [5.656, 1.57, 13.106], [6.89, 2.374, 16.274]]}, "run_times": ["melt and quench of 2 cells with the learned potential PET-MAD, 64 runs (163 atoms): 2,626 to 5,977 s each on 4 vCPUs (AMD EPYC, Intel Xeon).", "r²SCAN relaxation, 128 runs (163 atoms): 97 to 1,027 s each on 16 vCPUs (AMD EPYC, Intel Xeon).", "HSE06 single point, 4 runs (163 atoms): 608 to 987 s each on 16 vCPUs (AMD EPYC, Intel Xeon)."]}